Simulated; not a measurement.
{"formula": "V3Zn", "space_group": "Cmmm", "property": "magnetic moments under pressure", "method": {"name": "r²SCAN, from cells of slightly less and more volume with the shape and atoms relaxed, at 0 K", "program": "dft", "known_error": "In our tests of r²SCAN on three strongly magnetic metals, the net moment's fall with pressure was within 12% of the measured one in two of them, but three times too small in YFe₂, and in 29 crystals whose d ln m/d ln V was 1 or more, another meta-GGA found no magnetic order in half, and typically differed by a factor of two in the rest."}, "caution": "The crystal's structure or ground state is in some doubt; see the notes after the results.", "values": {"log_moment_slope_with_log_volume": null, "hydrostatic_bulk_modulus_GPa": 117}, "structure": {"cell": {"a": 3.118, "b": 3.973, "c": 8.647}, "sites": [["V", "2a", 0, 0, 0], ["V", "4l", 0, 0.5, 0.2466], ["Zn", "2d", 0, 0, 0.5]], "relaxed_in": "r²SCAN", "starting_structure": "a calculated one from the Alexandria database"}, "ground_state": {"method": "r²SCAN", "program": "dft", "energy_above_hull_meV_per_atom": 8, "magnetic_order": "antiferromagnetic", "kind_of_order_is_decided_in_this_method": false}, "notes_on_the_results": {"notes": ["With 2% less and more volume (steps of 0.02 in ln V), and the shape and atoms relaxed, in the same magnetic order, the pressure changes by +2.57 and −2.11 GPa, which is a bulk modulus of 117 GPa. Each 1% of volume changes a by 0.61%, b by 0.01% and c by 0.37%.", "The moments are lost when squeezed, so no slope is given. From the squeezed cell to the stretched one, the integral of the spin density's size is 0.000, 0.349 and 0.541 μB per atom.", "The remaining notes are on the crystal's structure and ground state.", "The magnetic order is undecided, since the lowest states are too close to rank with confidence. DFT often gives a metal weak moments that the real one lacks, so this one's may not be real."]}, "run_times": {"this_property": ["r²SCAN relaxation in a fixed cell, 10 runs (8 atoms, 1,024 k-points, spin-polarised): from 20 s (1 step) to 47 s (3 steps) on 16 vCPUs (Intel Xeon), summing to 5.4 min."]}}